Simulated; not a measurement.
{"formula": "InGa3N4", "space_group": "P-43m", "property": "point defect", "of": {"defect": "In vacancy"}, "method": {"name": "HSE06 supercell at one k-point, with the atoms held where r²SCAN left them after a search in PBEsol, and corrected for its size", "program": "VASP 6.6.1, with our DFT code for the band gap and the permittivities, and pydefect 0.10.1 for the correction", "known_error": "This sort of defect wasn't checked systematically, but donors' levels deeper than 0.1 eV were 0.3 eV from measured ones on average, and anion vacancies' 0.5 eV; it binds localised holes less deeply than our study in r²SCAN, by up to 2 eV in the widest gaps."}, "notes": ["The remaining notes are on the crystal's structure and ground state.", "The gap in r²SCAN is typically 20 to 30% too narrow, by our tests."], "caution": "Some of these results are doubtful; see the notes after them.", "structure": {"cell": {"a": 4.623}, "sites": [["In", "1a", 0, 0, 0], ["Ga", "3c", 0, 0.5, 0.5], ["N", "4e", 0.2645, 0.2645, 0.2645]], "relaxed_in": "r²SCAN", "starting_structure": "a calculated one from the Alexandria database"}, "values": {"host_band_gap_eV": 2.14, "stable_charges": null, "transition_levels": [{"charges": "+3/0", "above_valence_band_eV": null, "below_conduction_band_eV": null}, {"charges": "0/-1", "above_valence_band_eV": 1.49, "below_conduction_band_eV": 0.65}, {"charges": "-1/-2", "above_valence_band_eV": 1.99, "below_conduction_band_eV": 0.15}]}, "ground_state": {"method": "r²SCAN", "program": "our DFT code", "energy_above_hull_meV_per_atom": 55, "magnetic_order": "none"}, "notes_on_the_results": {"notes": ["Charges from +3 to −3 were calculated, in a supercell of 72 atoms whose images lie 10.3 Å apart. There, at one mean-value k-point, away from Γ, VASP relaxed 41 defect structures with PBEsol, and then, with r²SCAN, the best at each charge that the defect held. A relaxation stops, often at its first step in the second functional, once it is predicted to gain under 4 meV more in the first or 8 meV in the second, and that gain is counted. One that runs out of steps may have up to 50 meV left. The size correction (after Kumagai and Oba) uses a static permittivity of 11.0.", "VASP then ran HSE06 on eight of the defect's structures and on the perfect cell, with the atoms held. Those are the states that were stable in r²SCAN or might become so, and the hybrid hasn't tested any other charge. The valence-band top is the perfect cell's highest level, moved by r²SCAN's step from its k-point to the true top, and the gap of 2.1 eV is HSE06's by our DFT code.", "The study in r²SCAN has these doubts. The closed shell at a charge of +1 came out unstable beside a stable open one, from whose structure it wasn't started. So a lower form or spin of it may have been missed, and its energy and levels aren't settled. With the Fermi level at the valence-band top, Ga on In's site and a distant vacancy of Ga together cost 0.6 eV less, so there this vacancy may turn into such a pair. The hybrid ran only on its structures, so a level beside a charge of +1 isn't settled here either.", "As the Fermi level rises through the gap, the defect's charge seems to go from +3 to 0, then −1, then −2. (+3/0) isn't settled, and came out 0.87 eV above the valence-band top and 1.27 eV below the conduction-band bottom. It takes more than one electron at once (negative U), and there the charge +2 lies 0.57 eV higher and +1 lies 0.34 eV higher. (0/−1) lies 1.49 eV above the valence-band top and 0.65 eV below the conduction-band bottom. (−1/−2) lies 1.99 eV above the valence-band top and 0.15 eV below the conduction-band bottom.", "Counting from the valence-band top, the study from r²SCAN's energies, in the same gap, has (+3/0) at 0.65 eV; (0/−1) at 1.56 eV; (−1/−2) unsettled at 2.05 eV. That study's energy at a charge of −2 isn't plain r²SCAN's, whose self-interaction tends to spread a carrier. The trapped hole's energy is taken from its orbital, as calculated in the same structure without that carrier. Not all of that study's levels are settled.", "At a charge of −2, with one unpaired electron and 74% of the atoms' spin on one N, its 4 nearest N (at first 2.12 Å away) move by under 0.05 Å on average. At a charge of −1, with two unpaired electrons and 74% of the atoms' spin on two N, its 4 nearest N (at first 2.12 Å away) move about 0.05 Å outwards. At a charge of 0, with three unpaired electrons and 81% of the atoms' spin on four N, its 4 nearest N (at first 2.12 Å away) move about 0.05 Å outwards. At a charge of +3, one N atom nearby moves 2.3 Å, into the empty site, and then has 3 N at 1.54 Å.", "At a charge of +1, HSE06 leaves a force of 1.5 eV/Å, net of any in the perfect cell, on an atom of a localised state that misses being stable by 0.34 eV, so that state might gain up to some tenths of an eV by relaxing. With self-interaction taken out, the study in r²SCAN traps a hole 2.42 eV from the valence-band top, at a charge of −2. Methods can differ by half an eV or more on such a carrier, even on one structure.", "At a charge of −1 or above, the vacancy's holes can bond the anions around it in many ways. So further starting structures brought those anions together, or moved one towards the empty site. The most promising new structures, if any, were also relaxed in r²SCAN, and count where it finds them clearly lower. A still lower one isn't ruled out. That near the conduction-band bottom, and at so high a charge, (−1/−2) may not lie in the gap at all, given the error of the correction for the cell's size.", "Each charge's spin was chosen at a k-point that splits degenerate levels, and in PBEsol unless another came close there, so a higher one may be the true one. At a charge of +3 it has in effect become N on In's site beside a vacancy of N. No barrier to that change was calculated, so a plain vacancy may persist, with other levels. Only the nearest neighbours are listed, so longer bonds may be left out."]}, "run_times": {"this_property": ["Our DFT code, r²SCAN single point (8 atoms, 5×5×5 k-mesh): 5 s on 4 vCPUs (Intel Xeon Platinum 8375C).", "Our DFT code, HSE06 single point (8 atoms, 128 k-points): 11 s on 16 vCPUs (AMD EPYC).", "Our DFT code, r²SCAN single point with band energies (8 atoms, 256 k-points, bands at 4 k-points): 3 s on 4 vCPUs (Intel Xeon 6975P-C).", "Our DFT code, r²SCAN DFPT Γ-point phonons, permittivity and Born charges with their ground state (8 atoms, 256 k-points, further k-points of its own for the field's response): 55 s on 4 vCPUs (Intel Xeon 6975P-C).", "pydefect, finite-size charge corrections, 52 runs: 1 to 3 s each on 4 vCPUs (AMD EPYC), summing to 1.8 min.", "Its runs, timed or not, include those on the perfect crystal, and the semilocal search for the defect's structures."]}}